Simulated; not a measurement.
{"formula": "LaIrAuAl5", "space_group": "Imm2", "property": "Bader charges", "method": {"name": "r²SCAN, with Bader's analysis of the density", "program": "our DFT code", "known_error": "In our tests on over 100 crystals, our DFT code's and VASP's mean charges of an element differed by 0.01 e in the median, and by about 0.3 e at most, in perchlorates, where our DFT code's match a calculation with all the electrons."}, "notes": ["Sites are numbered by element in the order of the structure's list, and are given only where an element's atoms differ by 0.05 e or more.", "A Bader charge is not an oxidation state: in a salt it's usually smaller, and in an alloy it also counts how the atoms share the space.", "Our own script averages the atoms' charges, and gives any maximum of the density on a bond between two like atoms of a non-metal or metalloid to those atoms.", "Electrons between the atoms, as in an electride, count as an atom's unless the density has a maximum there.", "The values leave out spin–orbit coupling."], "values": {"mean_charges_e": {"La": 1.55, "Ir": -4.7, "Au": -3.55, "Al": 1.34}, "charges_of_unlike_sites_e": {"Al1": 1.44, "Al2": 1.48, "Al3": 1.15}, "mean_basin_volumes_Å3": {"La": 22.7, "Ir": 39.0, "Au": 35.5, "Al": 10.8}}, "structure": {"cell": {"a": 4.137, "b": 7.321, "c": 9.987}, "sites": [["La", "2a", 0, 0, 0], ["Ir", "2b", 0, 0.5, 0.2397], ["Au", "2b", 0, 0.5, 0.7565], ["Al", "2b", 0, 0.5, 0.0026], ["Al", "4d", 0, 0.1806, 0.6579], ["Al", "4d", 0, 0.1964, 0.3524]], "relaxed_in": "r²SCAN", "starting_structure": "a calculated one from the Open Quantum Materials Database"}, "ground_state": {"method": "r²SCAN", "program": "our DFT code", "energy_above_hull_meV_per_atom": 53, "magnetic_order": "none"}, "run_times": {"this_property": ["Our DFT code, r²SCAN single point with Bader charges (8 atoms, 576 k-points): 28 s on 4 vCPUs (AMD EPYC)."]}}